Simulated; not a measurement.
{"formula": "La3NbO4Se2F2", "space_group": "Pnma", "property": "infrared spectrum", "method": {"name": "r²SCAN, from the harmonic vibrations at Γ and the Born charges", "program": "dft", "known_error": "In our tests of r²SCAN on 200 measured infrared and Raman lines of 41 crystals, half of the frequencies were within 1.6% and nine in ten within 7%, soft ones worst, but no intensity was compared with a measurement."}, "notes": ["By symmetry, the optical modes are 24Ag + 12B1g + 24B2g + 12B3g, seen in Raman spectra alone; 23B1u + 11B2u + 23B3u, seen in infrared spectra alone; and 12Au, seen in neither.", "Only a few kinds of bond are examined in naming a mode's motion, so it may also stretch others.", "The lines are at their harmonic, transverse frequencies, and a negative one is imaginary. Stability away from Γ wasn't calculated. Intensities are areas, averaged over directions and for a mole of the formula as it's written. A relative one has the largest as 100, and is null where symmetry forbids the line. Brackets give the direction of the field that is absorbed. Only the main shares of the kinetic energy are given.", "The remaining notes are on the crystal's structure and ground state.", "The gap in r²SCAN is typically 20 to 30% too narrow, by our tests."], "caution": "Some of these results are doubtful; see the notes after them.", "structure": {"cell": {"a": 11.357, "b": 4.006, "c": 18.173}, "sites": [["La", "4c", 0.004, 0.25, 0.1067], ["La", "4c", 0.0656, 0.25, 0.6987], ["La", "4c", 0.2938, 0.25, 0.9679], ["Nb", "4c", 0.1938, 0.25, 0.3046], ["O", "4c", 0.0547, 0.25, 0.2458], ["O", "4c", 0.282, 0.25, 0.3999], ["O", "4c", 0.3153, 0.25, 0.2398], ["O", "4c", 0.3277, 0.25, 0.8203], ["Se", "4c", 0.007, 0.25, 0.42], ["Se", "4c", 0.2851, 0.25, 0.5915], ["F", "4c", 0.0618, 0.25, 0.8314], ["F", "4c", 0.0692, 0.25, 0.9732]], "relaxed_in": "r²SCAN", "starting_structure": "a calculated one from the Materials Project"}, "values": {"infrared_active_lines": 57, "strongest_line_cm-1": null, "as_calculated_for_the_unstable_structure": {"strongest_line_cm-1": 190, "its_intensity_km_per_mol": 1621, "total_intensity_km_per_mol": 11343, "highest_polar_longitudinal_frequency_cm-1": 841, "lines": [{"frequency_cm-1": -37, "symmetry": "B2u (∥ b)", "relative_intensity": 60, "raman_active": false, "kinetic_energy": "Nb 77%"}, {"frequency_cm-1": -34, "symmetry": "B1g", "relative_intensity": null, "raman_active": true, "kinetic_energy": "Nb 90%"}, {"frequency_cm-1": -18, "symmetry": "Au", "relative_intensity": null, "raman_active": false, "kinetic_energy": "Nb 96%"}, {"frequency_cm-1": -18, "symmetry": "B3g", "relative_intensity": null, "raman_active": true, "kinetic_energy": "Nb 97%"}, {"frequency_cm-1": 42, "symmetry": "Ag", "relative_intensity": null, "raman_active": true, "kinetic_energy": "La 54%, Nb 20%"}, {"frequency_cm-1": 43, "symmetry": "B1u (∥ c)", "relative_intensity": 0, "raman_active": false, "kinetic_energy": "La 62%, Se 28%"}, {"frequency_cm-1": 54, "symmetry": "B1g", "relative_intensity": null, "raman_active": true, "kinetic_energy": "La 70%"}, {"frequency_cm-1": 59, "symmetry": "Au", "relative_intensity": null, "raman_active": false, "kinetic_energy": "La 59%, Se 32%"}, {"frequency_cm-1": 61, "symmetry": "B3u (∥ a)", "relative_intensity": 0, "raman_active": false, "kinetic_energy": "La 70%, Se 17%"}, {"frequency_cm-1": 67, "symmetry": "Ag", "relative_intensity": null, "raman_active": true, "kinetic_energy": "La 52%, Se 23%"}, {"frequency_cm-1": 68, "symmetry": "B2g", "relative_intensity": null, "raman_active": true, "kinetic_energy": "La 61%"}, {"frequency_cm-1": 74, "symmetry": "B3u (∥ a)", "relative_intensity": 0, "raman_active": false, "kinetic_energy": "La 63%, Se 16%"}, {"frequency_cm-1": 77, "symmetry": "B3g", "relative_intensity": null, "raman_active": true, "kinetic_energy": "La 67%, Se 27%"}, {"frequency_cm-1": 78, "symmetry": "Au", "relative_intensity": null, "raman_active": false, "kinetic_energy": "La 75%, Se 18%"}, {"frequency_cm-1": 78, "symmetry": "B2g", "relative_intensity": null, "raman_active": true, "kinetic_energy": "La 68%, Se 27%"}, {"frequency_cm-1": 80, "symmetry": "B3u (∥ a)", "relative_intensity": 2, "raman_active": false, "kinetic_energy": "La 63%, Se 15%, Nb 15%"}, {"frequency_cm-1": 82, "symmetry": "Ag", "relative_intensity": null, "raman_active": true, "kinetic_energy": "La 77%, Se 18%"}, {"frequency_cm-1": 85, "symmetry": "B1g", "relative_intensity": null, "raman_active": true, "kinetic_energy": "La 61%, Se 37%"}, {"frequency_cm-1": 88, "symmetry": "B3g", "relative_intensity": null, "raman_active": true, "kinetic_energy": "La 90%"}, {"frequency_cm-1": 89, "symmetry": "B1u (∥ c)", "relative_intensity": 3, "raman_active": false, "kinetic_energy": "La 81%"}, {"frequency_cm-1": 91, "symmetry": "B3g", "relative_intensity": null, "raman_active": true, "kinetic_energy": "La 67%, Se 31%"}, {"frequency_cm-1": 92, "symmetry": "B2g", "relative_intensity": null, "raman_active": true, "kinetic_energy": "La 70%, Se 16%"}, {"frequency_cm-1": 92, "symmetry": "B2u (∥ b)", "relative_intensity": 4, "raman_active": false, "kinetic_energy": "La 61%, Se 30%"}, {"frequency_cm-1": 99, "symmetry": "B2u (∥ b)", "relative_intensity": 0, "raman_active": false, "kinetic_energy": "La 95%"}, {"frequency_cm-1": 99, "symmetry": "Ag", "relative_intensity": null, "raman_active": true, "kinetic_energy": "La 72%"}, {"frequency_cm-1": 100, "symmetry": "B1g", "relative_intensity": null, "raman_active": true, "kinetic_energy": "La 82%"}, {"frequency_cm-1": 102, "symmetry": "Au", "relative_intensity": null, "raman_active": false, "kinetic_energy": "La 95%"}, {"frequency_cm-1": 102, "symmetry": "B3u (∥ a)", "relative_intensity": 2, "raman_active": false, "kinetic_energy": "La 58%, Se 26%"}, {"frequency_cm-1": 104, "symmetry": "B2g", "relative_intensity": null, "raman_active": true, "kinetic_energy": "La 67%, Se 23%"}, {"frequency_cm-1": 112, "symmetry": "B1u (∥ c)", "relative_intensity": 5, "raman_active": false, "kinetic_energy": "La 65%, Se 25%"}, {"frequency_cm-1": 115, "symmetry": "B1u (∥ c)", "relative_intensity": 4, "raman_active": false, "kinetic_energy": "Se 66%, La 27%"}, {"frequency_cm-1": 117, "symmetry": "Ag", "relative_intensity": null, "raman_active": true, "kinetic_energy": "La 52%, Se 32%"}, {"frequency_cm-1": 118, "symmetry": "B3u (∥ a)", "relative_intensity": 2, "raman_active": false, "kinetic_energy": "Se 67%, La 17%"}, {"frequency_cm-1": 119, "symmetry": "B2u (∥ b)", "relative_intensity": 4, "raman_active": false, "kinetic_energy": "Se 78%, La 18%"}, {"frequency_cm-1": 120, "symmetry": "B2g", "relative_intensity": null, "raman_active": true, "kinetic_energy": "Se 59%, La 36%"}, {"frequency_cm-1": 120, "symmetry": "Au", "relative_intensity": null, "raman_active": false, "kinetic_energy": "Se 79%, La 19%"}, {"frequency_cm-1": 123, "symmetry": "B1g", "relative_intensity": null, "raman_active": true, "kinetic_energy": "Se 64%, La 35%"}, {"frequency_cm-1": 123, "symmetry": "Ag", "relative_intensity": null, "raman_active": true, "kinetic_energy": "Se 61%, La 27%"}, {"frequency_cm-1": 124, "symmetry": "B3g", "relative_intensity": null, "raman_active": true, "kinetic_energy": "Se 59%, La 40%"}, {"frequency_cm-1": 126, "symmetry": "B1u (∥ c)", "relative_intensity": 0, "raman_active": false, "kinetic_energy": "La 51%, Se 38%"}, {"frequency_cm-1": 133, "symmetry": "B2g", "relative_intensity": null, "raman_active": true, "kinetic_energy": "Se 62%, La 28%"}, {"frequency_cm-1": 134, "symmetry": "Au", "relative_intensity": null, "raman_active": false, "kinetic_energy": "Se 66%, La 33%"}, {"frequency_cm-1": 135, "symmetry": "B3u (∥ a)", "relative_intensity": 33, "raman_active": false, "kinetic_energy": "Se 64%, La 29%"}, {"frequency_cm-1": 135, "symmetry": "B1u (∥ c)", "relative_intensity": 0, "raman_active": false, "kinetic_energy": "Se 68%, La 26%"}, {"frequency_cm-1": 136, "symmetry": "B2u (∥ b)", "relative_intensity": 6, "raman_active": false, "kinetic_energy": "Se 64%, La 35%"}, {"frequency_cm-1": 137, "symmetry": "B3u (∥ a)", "relative_intensity": 0, "raman_active": false, "kinetic_energy": "La 44%, Se 33%"}, {"frequency_cm-1": 137, "symmetry": "Ag", "relative_intensity": null, "raman_active": true, "kinetic_energy": "Se 59%, La 26%"}, {"frequency_cm-1": 142, "symmetry": "B3g", "relative_intensity": null, "raman_active": true, "kinetic_energy": "Se 78%, La 21%"}, {"frequency_cm-1": 143, "symmetry": "Ag", "relative_intensity": null, "raman_active": true, "kinetic_energy": "La 54%, Se 31%"}, {"frequency_cm-1": 143, "symmetry": "B3u (∥ a)", "relative_intensity": 9, "raman_active": false, "kinetic_energy": "La 33%, Se 25%, O 24%"}, {"frequency_cm-1": 144, "symmetry": "B1g", "relative_intensity": null, "raman_active": true, "kinetic_energy": "Se 75%, La 24%"}, {"frequency_cm-1": 145, "symmetry": "B2g", "relative_intensity": null, "raman_active": true, "kinetic_energy": "La 49%, Se 19%, F 18%"}, {"frequency_cm-1": 147, "symmetry": "Ag", "relative_intensity": null, "raman_active": true, "kinetic_energy": "O 30%, Se 29%, La 24%"}, {"frequency_cm-1": 149, "symmetry": "B1u (∥ c)", "relative_intensity": 2, "raman_active": false, "kinetic_energy": "Se 44%, La 22%, Nb 20%"}, {"frequency_cm-1": 152, "symmetry": "B2g", "relative_intensity": null, "raman_active": true, "kinetic_energy": "La 44%, Se 28%, Nb 17%"}, {"frequency_cm-1": 155, "symmetry": "Ag", "relative_intensity": null, "raman_active": true, "kinetic_energy": "La 46%, Se 37%"}, {"frequency_cm-1": 155, "symmetry": "B1u (∥ c)", "relative_intensity": 14, "raman_active": false, "kinetic_energy": "La 59%, Se 15%"}, {"frequency_cm-1": 158, "symmetry": "B3u (∥ a)", "relative_intensity": 13, "raman_active": false, "kinetic_energy": "La 42%, Se 33%"}, {"frequency_cm-1": 161, "symmetry": "B1u (∥ c)", "relative_intensity": 4, "raman_active": false, "kinetic_energy": "La 65%, Se 24%"}, {"frequency_cm-1": 162, "symmetry": "B2g", "relative_intensity": null, "raman_active": true, "kinetic_energy": "Se 55%, La 25%"}, {"frequency_cm-1": 169, "symmetry": "B2g", "relative_intensity": null, "raman_active": true, "kinetic_energy": "Nb 38%, La 37%, O 16%"}, {"frequency_cm-1": 170, "symmetry": "Ag", "relative_intensity": null, "raman_active": true, "kinetic_energy": "La 48%, Nb 18%, Se 16%"}, {"frequency_cm-1": 171, "symmetry": "B1u (∥ c)", "relative_intensity": 5, "raman_active": false, "kinetic_energy": "Nb 55%, O 30%"}, {"frequency_cm-1": 174, "symmetry": "B1u (∥ c)", "relative_intensity": 1, "raman_active": false, "kinetic_energy": "Se 38%, La 28%"}, {"frequency_cm-1": 177, "symmetry": "B3u (∥ a)", "relative_intensity": 0, "raman_active": false, "kinetic_energy": "La 38%, Nb 22%, Se 16%"}, {"frequency_cm-1": 181, "symmetry": "B2g", "relative_intensity": null, "raman_active": true, "kinetic_energy": "La 39%, Se 34%"}, {"frequency_cm-1": 184, "symmetry": "Au", "relative_intensity": null, "raman_active": false, "kinetic_energy": "F 52%, O 41%"}, {"frequency_cm-1": 188, "symmetry": "B2g", "relative_intensity": null, "raman_active": true, "kinetic_energy": "Se 35%, Nb 26%, La 22%"}, {"frequency_cm-1": 189, "symmetry": "B3u (∥ a)", "relative_intensity": 0, "raman_active": false, "kinetic_energy": "Se 38%, La 36%"}, {"frequency_cm-1": 190, "symmetry": "B2u (∥ b)", "relative_intensity": 100, "raman_active": false, "kinetic_energy": "O 42%, F 38%, La 19%"}, {"frequency_cm-1": 194, "symmetry": "B1g", "relative_intensity": null, "raman_active": true, "kinetic_energy": "O 74%, La 17%"}, {"frequency_cm-1": 194, "symmetry": "Ag", "relative_intensity": null, "raman_active": true, "kinetic_energy": "Se 51%, La 17%"}, {"frequency_cm-1": 198, "symmetry": "B3g", "relative_intensity": null, "raman_active": true, "kinetic_energy": "O 88%"}, {"frequency_cm-1": 201, "symmetry": "B3u (∥ a)", "relative_intensity": 0, "raman_active": false, "kinetic_energy": "F 72%"}, {"frequency_cm-1": 202, "symmetry": "B2u (∥ b)", "relative_intensity": 26, "raman_active": false, "kinetic_energy": "F 61%, O 34%"}, {"frequency_cm-1": 206, "symmetry": "Ag", "relative_intensity": null, "raman_active": true, "kinetic_energy": "F 61%, La 24%"}, {"frequency_cm-1": 207, "symmetry": "B1u (∥ c)", "relative_intensity": 1, "raman_active": false, "kinetic_energy": "F 71%, La 15%"}, {"frequency_cm-1": 213, "symmetry": "Au", "relative_intensity": null, "raman_active": false, "kinetic_energy": "O 51%, F 43%"}, {"frequency_cm-1": 218, "symmetry": "B2g", "relative_intensity": null, "raman_active": true, "kinetic_energy": "F 60%, La 28%"}, {"frequency_cm-1": 230, "symmetry": "Ag", "relative_intensity": null, "raman_active": true, "kinetic_energy": "O 76%"}, {"frequency_cm-1": 230, "symmetry": "B3u (∥ a)", "relative_intensity": 3, "raman_active": false, "kinetic_energy": "O 74%"}, {"frequency_cm-1": 239, "symmetry": "Ag", "relative_intensity": null, "raman_active": true, "kinetic_energy": "F 89%"}, {"frequency_cm-1": 244, "symmetry": "B2g", "relative_intensity": null, "raman_active": true, "kinetic_energy": "F 86%"}, {"frequency_cm-1": 249, "symmetry": "B1u (∥ c)", "relative_intensity": 16, "raman_active": false, "kinetic_energy": "F 62%, O 20%"}, {"frequency_cm-1": 251, "symmetry": "B1u (∥ c)", "relative_intensity": 0, "raman_active": false, "kinetic_energy": "O 62%, F 28%"}, {"frequency_cm-1": 253, "symmetry": "B3u (∥ a)", "relative_intensity": 14, "raman_active": false, "kinetic_energy": "F 71%"}, {"frequency_cm-1": 253, "symmetry": "B2g", "relative_intensity": null, "raman_active": true, "kinetic_energy": "O 88%"}, {"frequency_cm-1": 264, "symmetry": "B1u (∥ c)", "relative_intensity": 12, "raman_active": false, "kinetic_energy": "F 61%, O 29%"}, {"frequency_cm-1": 266, "symmetry": "B3g", "relative_intensity": null, "raman_active": true, "kinetic_energy": "F 86%"}, {"frequency_cm-1": 266, "symmetry": "B1g", "relative_intensity": null, "raman_active": true, "kinetic_energy": "F 94%"}, {"frequency_cm-1": 270, "symmetry": "B2g", "relative_intensity": null, "raman_active": true, "kinetic_energy": "O 81%"}, {"frequency_cm-1": 275, "symmetry": "B1u (∥ c)", "relative_intensity": 0, "raman_active": false, "kinetic_energy": "O 81%"}, {"frequency_cm-1": 276, "symmetry": "Au", "relative_intensity": null, "raman_active": false, "kinetic_energy": "O 61%, F 32%"}, {"frequency_cm-1": 278, "symmetry": "B3g", "relative_intensity": null, "raman_active": true, "kinetic_energy": "O 59%, F 37%"}, {"frequency_cm-1": 278, "symmetry": "B3u (∥ a)", "relative_intensity": 0, "raman_active": false, "kinetic_energy": "F 71%"}, {"frequency_cm-1": 281, "symmetry": "Ag", "relative_intensity": null, "raman_active": true, "kinetic_energy": "O 70%, F 26%"}, {"frequency_cm-1": 288, "symmetry": "B3u (∥ a)", "relative_intensity": 6, "raman_active": false, "kinetic_energy": "O 82%"}, {"frequency_cm-1": 292, "symmetry": "B2u (∥ b)", "relative_intensity": 11, "raman_active": false, "kinetic_energy": "O 95%"}, {"frequency_cm-1": 292, "symmetry": "B1g", "relative_intensity": null, "raman_active": true, "kinetic_energy": "O 94%"}, {"frequency_cm-1": 301, "symmetry": "B2g", "relative_intensity": null, "raman_active": true, "kinetic_energy": "F 68%, O 25%"}, {"frequency_cm-1": 306, "symmetry": "Ag", "relative_intensity": null, "raman_active": true, "kinetic_energy": "F 72%, O 22%"}, {"frequency_cm-1": 311, "symmetry": "Au", "relative_intensity": null, "raman_active": false, "kinetic_energy": "O 72%, F 26%"}, {"frequency_cm-1": 313, "symmetry": "B3g", "relative_intensity": null, "raman_active": true, "kinetic_energy": "O 67%, F 31%"}, {"frequency_cm-1": 323, "symmetry": "B1g", "relative_intensity": null, "raman_active": true, "kinetic_energy": "F 76%, O 21%"}, {"frequency_cm-1": 323, "symmetry": "B2u (∥ b)", "relative_intensity": 2, "raman_active": false, "kinetic_energy": "F 75%, O 22%"}, {"frequency_cm-1": 337, "symmetry": "B2g", "relative_intensity": null, "raman_active": true, "kinetic_energy": "O 69%, F 25%"}, {"frequency_cm-1": 339, "symmetry": "B2u (∥ b)", "relative_intensity": 3, "raman_active": false, "kinetic_energy": "O 89%"}, {"frequency_cm-1": 340, "symmetry": "B1g", "relative_intensity": null, "raman_active": true, "kinetic_energy": "O 87%"}, {"frequency_cm-1": 341, "symmetry": "B1u (∥ c)", "relative_intensity": 2, "raman_active": false, "kinetic_energy": "O 67%, F 25%"}, {"frequency_cm-1": 347, "symmetry": "Ag", "relative_intensity": null, "raman_active": true, "kinetic_energy": "O 79%"}, {"frequency_cm-1": 347, "symmetry": "B3u (∥ a)", "relative_intensity": 1, "raman_active": false, "kinetic_energy": "O 83%"}, {"frequency_cm-1": 358, "symmetry": "Au", "relative_intensity": null, "raman_active": false, "kinetic_energy": "O 64%, F 36%"}, {"frequency_cm-1": 358, "symmetry": "B3g", "relative_intensity": null, "raman_active": true, "kinetic_energy": "O 64%, F 35%"}, {"frequency_cm-1": 366, "symmetry": "B3u (∥ a)", "relative_intensity": 3, "raman_active": false, "kinetic_energy": "F 56%, O 40%"}, {"frequency_cm-1": 366, "symmetry": "Ag", "relative_intensity": null, "raman_active": true, "kinetic_energy": "F 65%, O 31%"}, {"frequency_cm-1": 375, "symmetry": "B1u (∥ c)", "relative_intensity": 16, "raman_active": false, "kinetic_energy": "O 79%"}, {"frequency_cm-1": 378, "symmetry": "B2g", "relative_intensity": null, "raman_active": true, "kinetic_energy": "F 50%, O 37%"}, {"frequency_cm-1": 379, "symmetry": "B1u (∥ c)", "relative_intensity": 0, "raman_active": false, "kinetic_energy": "O 64%, F 19%"}, {"frequency_cm-1": 384, "symmetry": "Ag", "relative_intensity": null, "raman_active": true, "kinetic_energy": "O 75%, Nb 19%"}, {"frequency_cm-1": 386, "symmetry": "B3u (∥ a)", "relative_intensity": 0, "raman_active": false, "kinetic_energy": "O 76%, Nb 18%"}, {"frequency_cm-1": 390, "symmetry": "B2g", "relative_intensity": null, "raman_active": true, "kinetic_energy": "O 72%, F 20%"}, {"frequency_cm-1": 399, "symmetry": "B2g", "relative_intensity": null, "raman_active": true, "kinetic_energy": "O 76%"}, {"frequency_cm-1": 409, "symmetry": "B1u (∥ c)", "relative_intensity": 2, "raman_active": false, "kinetic_energy": "F 50%, O 45%"}, {"frequency_cm-1": 418, "symmetry": "Ag", "relative_intensity": null, "raman_active": true, "kinetic_energy": "O 68%, F 17%"}, {"frequency_cm-1": 425, "symmetry": "B3u (∥ a)", "relative_intensity": 30, "raman_active": false, "kinetic_energy": "O 53%, F 38%"}, {"frequency_cm-1": 483, "symmetry": "Au", "relative_intensity": null, "raman_active": false, "kinetic_energy": "O 100%", "motion": "stretches Nb–O"}, {"frequency_cm-1": 484, "symmetry": "B3g", "relative_intensity": null, "raman_active": true, "kinetic_energy": "O 100%", "motion": "stretches Nb–O"}, {"frequency_cm-1": 484, "symmetry": "B2u (∥ b)", "relative_intensity": 44, "raman_active": false, "kinetic_energy": "O 99%", "motion": "stretches Nb–O"}, {"frequency_cm-1": 485, "symmetry": "B1g", "relative_intensity": null, "raman_active": true, "kinetic_energy": "O 99%", "motion": "stretches Nb–O"}, {"frequency_cm-1": 531, "symmetry": "Ag", "relative_intensity": null, "raman_active": true, "kinetic_energy": "O 81%", "motion": "stretches Nb–O"}, {"frequency_cm-1": 533, "symmetry": "B1u (∥ c)", "relative_intensity": 68, "raman_active": false, "kinetic_energy": "O 80%", "motion": "stretches Nb–O"}, {"frequency_cm-1": 547, "symmetry": "B3u (∥ a)", "relative_intensity": 24, "raman_active": false, "kinetic_energy": "O 81%", "motion": "stretches Nb–O"}, {"frequency_cm-1": 584, "symmetry": "B2g", "relative_intensity": null, "raman_active": true, "kinetic_energy": "O 82%", "motion": "stretches Nb–O"}, {"frequency_cm-1": 637, "symmetry": "Ag", "relative_intensity": null, "raman_active": true, "kinetic_energy": "O 87%", "motion": "stretches Nb–O"}, {"frequency_cm-1": 637, "symmetry": "B3u (∥ a)", "relative_intensity": 50, "raman_active": false, "kinetic_energy": "O 87%", "motion": "stretches Nb–O"}, {"frequency_cm-1": 703, "symmetry": "B1u (∥ c)", "relative_intensity": 4, "raman_active": false, "kinetic_energy": "O 91%", "motion": "stretches Nb–O"}, {"frequency_cm-1": 706, "symmetry": "B2g", "relative_intensity": null, "raman_active": true, "kinetic_energy": "O 89%", "motion": "stretches Nb–O"}, {"frequency_cm-1": 795, "symmetry": "B3u (∥ a)", "relative_intensity": 31, "raman_active": false, "kinetic_energy": "O 92%", "motion": "stretches Nb–O"}, {"frequency_cm-1": 795, "symmetry": "Ag", "relative_intensity": null, "raman_active": true, "kinetic_energy": "O 92%", "motion": "stretches Nb–O"}, {"frequency_cm-1": 807, "symmetry": "B1u (∥ c)", "relative_intensity": 55, "raman_active": false, "kinetic_energy": "O 88%", "motion": "stretches Nb–O"}, {"frequency_cm-1": 843, "symmetry": "B2g", "relative_intensity": null, "raman_active": true, "kinetic_energy": "O 87%", "motion": "stretches Nb–O"}]}}, "ground_state": {"method": "r²SCAN", "program": "dft", "energy_above_hull_meV_per_atom": 0, "magnetic_order": "none"}, "notes_on_the_results": {"notes": ["No line or strength counts as a value, since the structure is unstable.", "The Born charges, as means over directions and each element's atoms, are 4.30 for La, 6.52 for Nb, −2.86 for O, −2.31 for Se and −1.70 for F. A line's dipole needn't follow from the mean Born charges, since their principal values run from 3.67 to 5.31 for La, from −5.76 to −1.00 for O, from −2.64 to −1.78 for Se and from −2.17 to −1.19 for F.", "An imaginary frequency means that in r²SCAN the crystal would distort along that vibration. Moving the atoms along the vibration at 37i cm⁻¹ would lower the space group to Pna2_1."]}, "run_times": {"this_property": ["r²SCAN DFPT Γ-point phonons, permittivity and Born charges with their ground state (48 atoms, 20 k-points, further k-points of its own for the field's response): 6.8 min on 16 vCPUs (AMD EPYC).", "r²SCAN DFPT Γ-point phonons with their ground state (48 atoms, 72 k-points): 26 min on 16 vCPUs (AMD EPYC).", "Together these used 8.7 vCPU-hours."]}}